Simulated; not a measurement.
{"formula": "C36H28CuN2O2", "space_group": "P-1", "property": "effective masses", "method": {"name": "r²SCAN+rVV10 without spin–orbit coupling or phonons, as the bare bands' conductivity masses, averaged over each edge's carriers at 300 K", "program": "The DFT code and BoltzTraP2 26.3.1"}, "notes": ["A carrier's mass is the harmonic mean over directions.", "The distance to the next band is the least at one k-point, among the states within 0.1 eV of the edge.", "A density-of-states mass is that of one band with both spins which would hold as many carriers.", "The moments are held in their order, which a real crystal may have lost at 300 K. Another order, even of nearly the same energy, can halve or double a heavy mass.", "Values are capped at 50 mₑ. A heavier mass is only rough, and the interpolation's noise can make it far too light.", "Coordinates of k are in the reciprocal axes of the conventional cell.", "The remaining notes are on the crystal's structure and ground state.", "r²SCAN binds monovalent Cu in oxides too weakly against divalent Cu and the metal, by about 0.1 eV for each Cu atom in our test against measurement. So it makes Cu₂O unstable against CuO and Cu, though the real one is stable.", "Without a U, the gap in r²SCAN+rVV10 of a compound with moments on an open d shell can be several times too narrow.", "r²SCAN+rVV10 can choose the wrong magnetic order, or give one to a crystal that really has none."], "caution": "Some of these results are doubtful; see the notes after them.", "values": {"electron_mass_mₑ": "over 50", "electron_masses_by_direction_mₑ": {"at 25° from [10−1]": "over 50", "at 8° from [101]": "over 50", "at 9° from the normal to the ac plane": "over 50"}, "electron_density_of_states_mass_mₑ": 11, "effective_density_of_conduction_states_at_300_K_per_cm3": 8.8e+20, "conduction_bottom_at": "zone-boundary point k = (0, 0.5, −0.5)", "distance_to_the_next_conduction_band_of_its_spin_eV": 0.44, "distance_to_the_conduction_bottom_of_the_other_spin_eV": 0.43, "hole_mass_mₑ": 12, "hole_masses_by_direction_mₑ": {"at 6° from [1−10]": 5.4, "at 23° from [11−1]": 25, "at 12° from [111]": "over 50"}, "hole_density_of_states_mass_mₑ": 4.6, "effective_density_of_valence_states_at_300_K_per_cm3": 2.5e+20, "valence_top_at": "zone-boundary point k = (0.5, −0.5, 0)", "distance_to_the_next_valence_band_of_its_spin_eV": 0.19, "distance_to_the_valence_top_of_the_other_spin_eV": 0.11}, "structure": {"cell": {"a": 7.208, "b": 9.428, "c": 10.49, "alpha": 103.26, "beta": 96.51, "gamma": 106}, "sites": [["N", "2i", 0.1407, 0.9391, 0.8578], ["H", "2i", 0.0443, 0.6185, 0.5711], ["H", "2i", -0.0216, 0.6571, 0.8744], ["H", "2i", 0.1379, 0.4553, 0.863], ["H", "2i", 0.2491, 0.6656, 0.4096], ["H", "2i", 0.2601, 0.9693, 0.6957], ["H", "2i", 0.2477, 0.3639, 0.3312], ["H", "2i", 0.3248, 0.7699, 0.2181], ["H", "2i", 0.3172, 0.2234, 0.1495], ["H", "2i", 0.3325, 0.4811, 0.1033], ["H", "2i", 0.3784, 0.1008, 0.5902], ["H", "2i", 0.4526, 0.2177, 0.4112], ["H", "2i", 0.4357, 0.3804, 0.8741], ["H", "2i", 0.4756, 0.0242, 0.1405], ["H", "2i", 0.4766, 0.5706, 0.2648], ["Cu", "1a", 0, 0, 0], ["C", "2i", 0.0031, 0.2556, 0.5697], ["C", "2i", 0.0503, 0.3221, 0.4656], ["C", "2i", 0.0717, 0.1087, 0.7269], ["C", "2i", 0.0865, 0.8657, 0.2121], ["C", "2i", 0.121, 0.1731, 0.6181], ["C", "2i", 0.1324, 0.6819, 0.8672], ["C", "2i", 0.1606, 0.7284, 0.371], ["C", "2i", 0.1654, 1.0053, 0.7616], ["C", "2i", 0.2037, 0.7855, 0.2663], ["C", "2i", 0.2116, 0.3112, 0.4104], ["C", "2i", 0.223, 0.5692, 0.8616], ["C", "2i", 0.2378, 0.8277, 0.8613], ["C", "2i", 0.2829, 0.1613, 0.5571], ["C", "2i", 0.3273, 0.2289, 0.4562], ["C", "2i", 0.4214, 0.5994, 0.8528], ["C", "2i", 0.4372, 0.861, 0.8568], ["C", "2i", 0.4731, 0.2522, 0.1465], ["C", "2i", 0.4827, 0.5241, 0.1602], ["O", "2i", 0.1351, 0.9126, 0.1108]], "relaxed_in": "r²SCAN+rVV10", "starting_structure": "a measured one from the Crystallography Open Database"}, "ground_state": {"method": "r²SCAN+rVV10", "program": "dft", "energy_above_hull_meV_per_atom": 179, "magnetic_order": "ferromagnetic", "kind_of_order_is_decided_in_this_method": false}, "notes_on_the_results": {"notes": ["Electrons, whose edge lies at the zone-boundary point k = (0, 0.5, −0.5): 87 mₑ at 25° from [10−1], 120 at 8° from [101] and 720 at 9° from the normal to the ac plane, with a harmonic mean of 140. Their density-of-states mass, that of one band with both spins which would hold as many carriers as all their valleys do, is 10.7 mₑ. At the edge's own wavevector, the next band of its spin lies 0.54 eV higher. Among the states within 0.1 eV of the edge, that vertical distance falls to about 0.44 eV. The other spin's edge lies about 0.43 eV higher.", "Holes, whose edge lies at the zone-boundary point k = (0.5, −0.5, 0): 5.38 mₑ at 6° from [1−10], 24.6 at 23° from [11−1] and 53 at 12° from [111], with a harmonic mean of 12.2. Their density-of-states mass, that of one band with both spins which would hold as many carriers as all their valleys do, is 4.63 mₑ. At the edge's own wavevector, the next band of its spin lies 0.28 eV lower. Among the states within 0.1 eV of the edge, that vertical distance falls to about 0.19 eV. The other spin's edge lies about 0.11 eV lower.", "HSE06 puts the conduction bottom at zone-boundary point k = (0, 0.5, 0), so the electrons' masses may differ from these.", "HSE06 puts the valence top in the other spin, so the holes' masses may differ from these.", "The gap of these bands, 1.55 eV, is well under HSE06's, 2.80, but HSE06 can overstate the gaps of such compounds, so either may be the nearer.", "The remaining notes are on the crystal's structure and ground state.", "Its volume ends 7% smaller and its cell's b ends 8% shorter than in the measured structure from which it began. The calculation leaves out thermal and zero-point expansion.", "The magnetic order is undecided, since the lowest states are too close to rank with confidence. The spins lie 7.2 Å or more apart and hardly couple, so they would be paramagnetic at all but the lowest temperatures."], "on_the_method": {"known_error": "We have no test on magnets or on crystals of molecules or on bands as narrow as its electrons' and holes', whose masses depend strongly on the functional, and whose real carriers often hop as small polarons."}}, "run_times": {"this_property": ["r²SCAN+rVV10 single point with band energies, 5 runs (69 atoms, 60 k-points, spin-polarised): from 36 s (bands at 1 k-point) to 4.2 min (bands at 248 k-points) on 16 vCPUs, summing to 12 min.", "BoltzTraP2, band interpolation and Boltzmann transport (69 atoms, 8 bands, 258 irreducible k-points): 3 s on 4 vCPUs (AMD EPYC).", "Together these used 3.1 vCPU-hours."]}}